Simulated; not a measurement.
{"formula": "Li3HF2", "space_group": "P3m1", "property": "orbital make-up of the electronic states", "method": {"name": "r²SCAN, with Löwdin's projections of the states", "program": "our DFT code", "known_error": "In our tests on 61 crystals, our DFT code and VASP agreed within 0.05 eV on a centre and 1 point on a share nine times in ten, but another choice of orbitals often changes a share by 10 to 60% of itself, and typically moves a centre by 0.1 eV, or by 0.3 for an early metal's d and 0.7 for a metal's p."}, "notes": ["Our DFT code projects the states on free atoms' orbitals, made orthogonal by Löwdin's method, and our own script averages over energy, so counts and shares are approximate.", "A shell's centre is the mean energy of the middle 80% of its filled states, over all its element's atoms, and its marks are the means around their 10% and 90% points. Its count includes its share of the bonds, so a formally empty shell has one too.", "What a shell has below the lowest energy that is counted, as in the 2s bands of N, O and F, is left out, so its count can be short.", "Energies are from the valence-band top, and states are counted down to −12 eV. A shell may have gaps between its marks, so its centre is a mean and needn't be a level. Weight in a distant band can pull a mark far out, and the centre too.", "The shares of the highest filled and the lowest empty state are means over any states that are degenerate with them. Those within 0.3 eV can differ, since a flatter band nearby can outweigh that state.", "The remaining notes are on the crystal's structure and ground state.", "The gap in r²SCAN is typically 20 to 30% too narrow, by our tests."], "caution": "Some of these results are doubtful; see the notes after them.", "values": {"filled_shells": {"H 1s": {"electrons_per_atom": 1.6, "centre_eV": -0.76, "lower_mark_eV": -1.9, "upper_mark_eV": -0.2}, "F 2p": {"electrons_per_atom": 5.8, "centre_eV": -3.88, "lower_mark_eV": -4.6, "upper_mark_eV": -3.4}}, "shares_within_0.3_eV_of_the_valence_band_top_percent": {"H 1s": 93, "F 2p": 2, "the rest": 6}, "shares_within_0.3_eV_of_the_conduction_band_bottom_percent": {"F 2p": 1, "the rest": 98}, "shares_of_the_highest_filled_state_percent": {"H 1s": 96, "F 2p": 1, "the rest": 3}, "shares_of_the_lowest_empty_state_percent": {"the rest": 100}}, "structure": {"cell": {"a": 3.036, "c": 7.477}, "sites": [["Li", "1a", 0, 0, 0], ["Li", "1b", "1/3", "2/3", 0.3372], ["Li", "1c", "2/3", "1/3", 0.6674], ["H", "1a", 0, 0, 0.2524], ["F", "1b", "1/3", "2/3", 0.5849], ["F", "1c", "2/3", "1/3", 0.9156]], "relaxed_in": "r²SCAN", "starting_structure": "a calculated one from the Alexandria database"}, "ground_state": {"method": "r²SCAN", "program": "our DFT code", "energy_above_hull_meV_per_atom": 53, "magnetic_order": "none"}, "notes_on_the_results": {"notes": ["The rest of the states lies in shells that aren't named, such as most elements' outer s, or in no orbital, as between the atoms. At the conduction-band bottom it is so large that the named shells are a poor description. Most metals' empty p shells aren't projected on, so their neighbours' counts and shares take in part of that weight."]}, "run_times": {"this_property": ["Our DFT code, r²SCAN single point with density of states (6 atoms, 400 k-points, 3,528-point k-mesh for the density of states): 24 s on 4 vCPUs (Intel Xeon)."]}}